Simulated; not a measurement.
{"formula": "Ni2Rh", "space_group": "Cmcm", "property": "relaxed structure and formation energy", "method": {"name": "r²SCAN", "program": "dft", "known_error": "On magnetic metals in our tests, it missed measured formation enthalpies by 0.08 eV per atom and volumes by 2% on average. Its competing phases and elements may have used any of our builds. Put on one zero, their energies agreed within 0.13 meV per atom in nine of ten, but about one magnetic run in fifty ended in another state."}, "notes": ["A learned potential took the relaxation's first steps, and DFT finished it. No distortion of lower symmetry was looked for, except any that an order of spins or orbitals brings, so the crystal may be unstable against one.", "The hull is built from a list of measured and predicted phases of these elements, in the same method. Most of those were relaxed by a learned potential and then loosely by DFT, which in a few left the potential's cell as it was.", "In our tests the cohesive energies of 22 transition metals missed by 0.4 eV per atom on average, and a compound carries its elements' errors in proportion.", "The states at the Fermi level are averaged over about 0.1 eV.", "A label such as Ni1 counts that element's sites, in the structure's order.", "The formation energy is relative to ferromagnetic fcc Ni and fcc Rh.", "The calculation leaves out spin–orbit coupling, which is strong on Rh, and can change or remove the moments, and with them the order and any gap.", "r²SCAN can give a metal moments that are too large, or that the real one lacks, and can choose the wrong order."], "structure": {"cell": {"a": 3.605, "b": 10.893, "c": 3.624}, "sites": [["Ni", "4c", 0, 0.0841, 0.25], ["Ni", "4c", 0, 0.752, 0.25], ["Rh", "4c", 0, 0.4123, 0.25]], "relaxed_in": "r²SCAN", "before_relaxation": {"source": "a calculated one from the Alexandria database", "space_group": "Cmcm", "cell": {"a": 3.637, "b": 11.022, "c": 3.654}, "sites": [["Ni", "4c", 0, 0.085, 0.25], ["Ni", "4c", 0, 0.7516, 0.25], ["Rh", "4c", 0, 0.4132, 0.25]]}}, "values": {"formation_energy_eV_per_atom": 0.006, "energy_above_hull_meV_per_atom": 8, "cohesive_energy_eV_per_atom": 4.91, "band_gap_eV": 0.0, "states_at_fermi_level_per_eV_per_atom": 0.84, "unenhanced_sommerfeld_coefficient_mJ_per_K2_per_mol_of_atoms": 1.97, "density_g_per_cm3": 10.28, "volume_Å3_per_atom": 11.86, "magnetic_order": "ferromagnetic", "kind_of_order_is_decided_in_this_method": true, "net_moment_μB_per_formula_unit": 2.69, "dimensions_of_bonding": 3, "is_polar": false, "nearest_neighbours_Å": {"Ni–Rh": 2.51, "Ni–Ni": 2.54}, "neighbours": {"Ni1": "6 Ni (2 at 2.54, 2 at 2.57 and 2 at 2.58 Å) and 6 Rh (4 at 2.56 and 2 at 2.60 Å) [cuboctahedron]", "Ni2": "4 Rh (2 at 2.51 and 2 at 2.55 Å) and 8 Ni (2 at 2.54, 4 at 2.56 and 2 at 2.57 Å) [cuboctahedron]", "Rh": "10 Ni at 2.51 to 2.60 Å and 2 Rh at 2.63 Å [cuboctahedron]"}, "lowest_mixture_of_other_formulas": [{"formula": "Ni4Rh", "space_group": "I4/m", "share_of_atoms": 0.833, "formation_energy_eV_per_atom": -0.002, "structure_is_from": "Alexandria"}, {"formula": "Rh", "share_of_atoms": 0.167}], "energy_above_that_mixture_meV_per_atom": 8}, "notes_on_the_results": {"notes": ["Another structure of this formula, one from Alexandria in space group C2/c, lies 4 meV per atom below the crystal, which counts as a tie, and has nearly the same volume."]}, "run_times": {"relaxation_and_ground_state": ["The learned potential PET-OMat, first guess at the structure, which DFT may not use (6 atoms): 10 s on 4 vCPUs (Intel Xeon).", "r²SCAN single point, 10 runs (6 atoms): from 8 s (648 k-points, light settings) to 43 s (1,200 k-points, spin-polarised) on 4 vCPUs, summing to 3.4 min.", "r²SCAN single point, 27 runs (12 atoms, spin-polarised): from 8 s (324 k-points, light settings) to 28 s (378 k-points, light settings) on 16 vCPUs (AMD EPYC), summing to 6.7 min.", "r²SCAN relaxation, 4 runs (spin-polarised): from 10 s (6 atoms, 540 k-points, 4 steps) to 20 s (12 atoms, 270 k-points, 5 steps) on 16 vCPUs (AMD EPYC), summing to 64 s.", "r²SCAN single point, 3 runs (6 atoms, 648 k-points, spin-polarised, light settings): 81 s to 1.8 min each on 4 vCPUs, summing to 4.6 min.", "r²SCAN single point with band energies (6 atoms, 1,200 k-points, bands at 485 k-points, spin-polarised): 20 s on 16 vCPUs (AMD EPYC).", "Together these used 2.7 vCPU-hours."]}}